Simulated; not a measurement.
{"formula": "Fr3Mn2Cl8", "space_group": "C2/m", "property": "band gap", "method": {"name": "HSE06, without phonons or spin–orbit coupling", "program": "dft", "known_error": "In our tests HSE06 and r²SCAN disagreed on which magnets are half-metals, as on Co₂MnSi and Co₂FeSi, and we have no test of one spin's gap against measurement."}, "notes": ["HSE06 exaggerates a metal's splitting of the spins, and can make a half-metal of one that really has no such gap, or no moments.", "The calculation keeps the crystal's symmetry, so it could miss a gap that needs orbitals or charges to order, or atoms to pair.", "The remaining notes are on the crystal's structure and ground state.", "Nearly all the compounds of Fr from which the hull is built are copies of like elements' compounds, so a missing competing phase is likelier than usual.", "r²SCAN+U+rVV10 can choose the wrong magnetic order, or give one to a crystal that really has none."], "caution": "The crystal's structure or ground state is in some doubt; see the notes after the results.", "structure": {"cell": {"a": 12.249, "b": 7.388, "c": 10.65, "beta": 115.9}, "sites": [["Fr", "2a", 0, 0, 0], ["Fr", "4i", 0.2065, 0, 0.6214], ["Mn", "4i", 0.406, 0, 0.2228], ["Cl", "4i", 0.2792, 0, 0.3291], ["Cl", "4i", 0.3319, 0, 0.9842], ["Cl", "8j", 0.0163, 0.2374, 0.3005]], "relaxed_in": "r²SCAN+U+rVV10 (U = 1.7 eV on Mn)", "starting_structure": "a guess, made by putting other elements into another crystal's structure, with its cell estimated from like compounds, by learned potentials and a fit to DFT's volumes"}, "values": {"band_gap_eV": 0.0, "gap_of_one_spin_eV": 6.18, "sizes_of_the_largest_moments_within_atomic_spheres_μB": {"Mn": 4.04}}, "ground_state": {"method": "r²SCAN+U+rVV10", "program": "dft", "energy_above_hull_meV_per_atom": 82, "band_gap_eV": 0.0, "band_gap_with_spin_orbit_eV": 0.0, "magnetic_order": "ferromagnetic", "kind_of_order_is_decided_in_this_method": false}, "notes_on_the_results": {"notes": ["It is a half-metal in HSE06: the minority spin has a gap of 6.18 eV, with the Fermi level about 1.6 eV above the gap's lower edge.", "In r²SCAN+U+rVV10 it is a half-metal too.", "The remaining notes are on the crystal's structure and ground state.", "The crystal's relaxation began in space group R-3m with 13 atoms in the primitive cell, and didn't keep that symmetry.", "The magnetic order is undecided, since the lowest states are too close to rank with confidence.", "The crystal comes out as a metal with its U, which suits insulators: a U favours moments, and an order of charges or orbitals that would open a gap can be missed."]}, "run_times": {"this_property": ["HSE06 single point with band energies, 2 runs (13 atoms, 18 k-points, bands at 7 k-points, spin-polarised): 31 to 36 s each on 32 vCPUs (Intel Xeon).", "PBEsol+U single point, 2 runs (13 atoms, 9 k-points, spin-polarised): 14 to 23 s each on 4 vCPUs (Intel Xeon).", "PBEsol+U search for the lowest filling of the orbitals (13 atoms, 9 k-points, spin-polarised, light settings): 24 s on 4 vCPUs (Intel Xeon).", "Together these used 40 vCPU-minutes."]}}